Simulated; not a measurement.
{"formula": "Ag5Zn4In", "space_group": "P4/mmm", "property": "Bader charges", "method": {"name": "r²SCAN, with Bader's analysis of the density", "program": "our DFT code", "known_error": "In our tests on over 100 crystals, our DFT code's and VASP's mean charges of an element differed by 0.01 e in the median, and by about 0.3 e at most, in perchlorates, where our DFT code's match a calculation with all the electrons."}, "notes": ["A Bader charge is not an oxidation state: in a salt it's usually smaller, and in an alloy it also counts how the atoms share the space.", "Our own script averages the atoms' charges, and gives any maximum of the density on a bond between two like atoms of a non-metal or metalloid to those atoms.", "Electrons between the atoms, as in an electride, count as an atom's unless the density has a maximum there."], "structure": {"cell": {"a": 3.194, "c": 16.088}, "sites": [["Ag", "1a", 0, 0, 0], ["Ag", "2g", 0, 0, 0.1898], ["Ag", "2g", 0, 0, 0.378], ["Zn", "2h", 0.5, 0.5, 0.0942], ["Zn", "2h", 0.5, 0.5, 0.2824], ["In", "1d", 0.5, 0.5, 0.5]], "relaxed_in": "r²SCAN", "starting_structure": "a calculated one, made by putting other elements into a structure from the Materials Project or the Crystallography Open Database and relaxing it with the learned potential PET-OMat"}, "values": {"mean_charges_e": {"Ag": -0.3, "Zn": 0.31, "In": 0.25}, "mean_basin_volumes_Å3": {"Ag": 18.2, "Zn": 13.2, "In": 20.1}}, "ground_state": {"method": "r²SCAN", "program": "our DFT code", "energy_above_hull_meV_per_atom": 31, "magnetic_order": "none"}, "run_times": {"this_property": ["Our DFT code, r²SCAN single point with Bader charges (10 atoms, 512 k-points): 26 s on 4 vCPUs (AMD EPYC)."]}}